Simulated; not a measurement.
{"formula": "LaMnGeO5", "space_group": "P-1", "property": "magnetic ordering temperature, exchange couplings and magnons", "method": {"name": "r²SCAN+U (U = 1.7 eV on Mn) fit to collinear orders' energies, with a classical Monte Carlo", "program": "The DFT code and UppASD 6.0.2", "known_error": "On oxides and fluorides with a U it was mostly too low, and came within a quarter of the measured ordering temperature for 7 of 9 in our first test but only 1 of 11 in a second, where it gave 0.1 to 2 times the measured one, and it was far too high for a ferromagnetic iodide."}, "notes": ["The couplings are from the energies of collinear orders, with the relaxed crystal held. 22 runs were made, in cells of up to 32 atoms. The k-meshes have 24 to 48 points.", "The magnons are from linear spin-wave theory without anisotropy.", "The Curie–Weiss temperature is much rougher than an ordering temperature, and can have the wrong sign where couplings compete.", "A coupling's neighbours are the number of such pairs that an atom of its first site has, on average.", "With the same couplings, quantum spins S would have mean-field and Curie–Weiss temperatures (S + 1)/S times as large as these classical ones.", "With a U the couplings and magnons may still be too strong. Classical spins order too low, which can hide that in the temperature.", "An element's sites are numbered as they come in the structure.", "The remaining notes are on the crystal's structure and ground state.", "In our tests on oxides, the gap in r²SCAN with a U missed measured ones by 0.5 eV on average, and was about as often too wide as too narrow.", "r²SCAN+U can choose the wrong magnetic order, or give one to a crystal that really has none."], "structure": {"cell": {"a": 5.725, "b": 5.745, "c": 6.999, "alpha": 105.99, "beta": 99.37, "gamma": 107.07}, "sites": [["La", "2i", 0.3493, 0.6896, 0.2228], ["Mn", "1a", 0, 0, 0], ["Mn", "1b", 0, 0, 0.5], ["Ge", "2i", 0.301, 0.6635, 0.7342], ["O", "2i", 0.0645, 0.6758, 0.8672], ["O", "2i", 0.0614, 0.9145, 0.2384], ["O", "2i", 0.2612, 0.3521, 0.5754], ["O", "2i", 0.3218, 0.8691, 0.5907], ["O", "2i", 0.426, 0.2585, 0.0659]], "relaxed_in": "r²SCAN+U (U = 1.7 eV on Mn)", "starting_structure": "a calculated one from the Open Quantum Materials Database"}, "values": {"neel_temperature_K": 23, "mean_field_temperature_K": 40, "curie_weiss_temperature_K": 31, "model_keeps_the_order": true, "magnon_bandwidth_meV": 9.1, "fastest_magnon_speed_km_per_s": 0.92, "slowest_magnon_speed_km_per_s": 0.41, "mean_spins_with_what_they_induce_μB": {"Mn1": 4.0, "Mn2": 4.0}, "chief_couplings": [{"pair": "Mn1–Mn2", "distance_Å": 3.5, "neighbours": 2, "spins": "parallel", "J_meV": 3.84}, {"pair": "Mn1–Mn2", "distance_Å": 5.85, "neighbours": 2, "spins": "parallel", "J_meV": 0.38}, {"pair": "Mn1–Mn2", "distance_Å": 6.21, "neighbours": 2, "spins": "opposed", "J_meV": -0.07}, {"pair": "Mn1–Mn2", "distance_Å": 6.41, "neighbours": 2, "spins": "opposed", "J_meV": -0.1}, {"pair": "Mn1–Mn1", "distance_Å": 5.73, "neighbours": 2, "spins": "opposed", "J_meV": -0.87}, {"pair": "Mn1–Mn1", "distance_Å": 5.74, "neighbours": 2, "spins": "parallel", "J_meV": 0.24}, {"pair": "Mn1–Mn1", "distance_Å": 7.0, "neighbours": 2, "spins": "parallel", "J_meV": 0.25}, {"pair": "Mn2–Mn2", "distance_Å": 5.74, "neighbours": 2, "spins": "parallel", "J_meV": -0.13}, {"pair": "Mn2–Mn2", "distance_Å": 7.0, "neighbours": 2, "spins": "parallel", "J_meV": 0.34}]}, "ground_state": {"method": "r²SCAN+U", "program": "dft", "energy_above_hull_meV_per_atom": 0, "magnetic_order": "antiferromagnetic"}, "notes_on_the_results": {"notes": ["They are fitted to E = −Σ J e·e over pairs of unit vectors, so a positive J favours parallel spins. There are 12 couplings, out to 7.0 Å, which take in those of longer bonds. Of the couplings, 3 are too small to tell from none, and taken as none. The fit misses the energies by 0.04 meV per spin, where those energies span 9.3 meV per spin.", "All of one atom's couplings add up to: Mn1 +11.5, Mn2 +9.22 meV. In such a sum each counts as positive where it favours this order. In the model, parallel spins lie 1.2 meV per spin above this order, with the structure held.", "In the model this order is stable against every small turn, so no spiral, canting or other order lies lower."]}, "run_times": {"this_property": ["r²SCAN+U single point, 22 runs (spin-polarised): from 8 s (16 atoms, 48 k-points) to 24 s (32 atoms, 24 k-points) on 16 vCPUs (AMD EPYC), summing to 6.0 min.", "UppASD, classical Heisenberg Monte Carlo temperature scan with the model's ground state and spin waves (4 spins and 26 couplings per cell, supercells of some thousands of spins): 13 s on 16 vCPUs (Intel Xeon).", "Together these used 1.7 vCPU-hours."]}}